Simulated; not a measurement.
{"formula": "Ga5Al2", "space_group": "C2/c", "property": "electric field gradients and quadrupole couplings", "method": {"name": "r²SCAN", "program": "dft", "known_error": "In our tests on 74 crystals, 83 quadrupole couplings of various elements lay typically 10% from the measured ones, and within 25% four times in five, though small ones can be far off."}, "notes": ["The gradients are for atoms at rest. Vzz is the tensor's principal value of largest size. A coupling is the size of eQVzz/h, for the isotope's tabulated quadrupole moment Q (Stone, IAEA, INDC(NDS)-0833, 2021). A site's number counts its element's sites in the structure's order."], "caution": "Some of these results are doubtful; see the notes after them.", "values": {"sites": {"Ga1": {"Vzz_1e21_V_per_m2": -7.28, "asymmetry": 0.27, "isotope": "69Ga", "quadrupole_coupling_size_MHz": 30.1, "highest_NQR_line_MHz": 15.2}, "Ga2": {"Vzz_1e21_V_per_m2": -5.37, "asymmetry": 0.27, "isotope": "69Ga", "quadrupole_coupling_size_MHz": 22.2, "highest_NQR_line_MHz": 11.2}, "Ga3": {"Vzz_1e21_V_per_m2": 3.5, "asymmetry": 0.98, "isotope": "69Ga", "quadrupole_coupling_size_MHz": 14.5, "highest_NQR_line_MHz": 8.31}, "Al": {"Vzz_1e21_V_per_m2": -1.42, "asymmetry": 0.42, "Vzz_axis": "at 34° to its shortest bond (to Ga)", "isotope": "27Al", "quadrupole_coupling_size_MHz": 5.05, "highest_NQR_line_MHz": 1.47}}}, "structure": {"cell": {"a": 11.897, "b": 4.235, "c": 9.992, "beta": 95.49}, "sites": [["Ga", "4e", 0, 0.1176, 0.25], ["Ga", "8f", 0.1403, 0.1259, 0.971], ["Ga", "8f", 0.2146, 0.3677, 0.325], ["Al", "8f", 0.0696, 0.3812, 0.6141]], "relaxed_in": "r²SCAN", "starting_structure": "a calculated one from the Alexandria database"}, "ground_state": {"method": "r²SCAN", "program": "dft", "energy_above_hull_meV_per_atom": 112, "magnetic_order": "none"}, "notes_on_the_results": {"notes": ["By Löwdin's projections, Al's p orbital along the axis of Vzz holds 0.66 electrons, and the two across it 0.59 each on average. These counts move charge from anions to cations, so they compare only between sites with like neighbours, and to about 0.03 electron. In our tests an imbalance of under 0.2 electron followed the gradient poorly.", "At Ga1, Ga2 and Ga3, a coarser mesh of k-points may change the gradient by up to a quarter, or by 0.04 × 10²¹ V/m² where it is small.", "Where the asymmetry is near 1, Vzz's sign and axis say little."]}, "run_times": {"this_property": ["r²SCAN single point with electric field gradients, 2 runs (14 atoms): 12 s (400 k-points) and 23 s (800 k-points) on 16 vCPUs (AMD EPYC).", "r²SCAN single point (14 atoms, 400 k-points): 19 s on 16 vCPUs (AMD EPYC).", "Together these used 14 vCPU-minutes."]}}